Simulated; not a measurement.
{"formula": "Pd6Au5Sn", "space_group": "Immm", "property": "Bader charges", "method": {"name": "r²SCAN, with Bader's analysis of the density", "program": "our DFT code", "known_error": "In our tests on over 100 crystals, our DFT code's and VASP's mean charges of an element differed by 0.01 e in the median, and by about 0.3 e at most, in perchlorates, where our DFT code's match a calculation with all the electrons."}, "notes": ["Sites are numbered by element in the order of the structure's list, and are given only where an element's atoms differ by 0.05 e or more.", "A Bader charge is not an oxidation state: in a salt it's usually smaller, and in an alloy it also counts how the atoms share the space.", "Our own script averages the atoms' charges, and gives any maximum of the density on a bond between two like atoms of a non-metal or metalloid to those atoms.", "Electrons between the atoms, as in an electride, count as an atom's unless the density has a maximum there.", "The values leave out spin–orbit coupling."], "values": {"mean_charges_e": {"Pd": -0.03, "Au": -0.15, "Sn": 0.95}, "charges_of_unlike_sites_e": {"Pd1": -0.08, "Pd2": -0.01, "Au1": -0.12, "Au2": -0.13, "Au3": -0.19}, "mean_basin_volumes_Å3": {"Pd": 15.5, "Au": 17.8, "Sn": 15.0}}, "structure": {"cell": {"a": 4.285, "b": 7.219, "c": 12.727}, "sites": [["Pd", "4g", 0, 0.2649, 0], ["Pd", "8l", 0, 0.2422, 0.3378], ["Au", "2b", 0, 0.5, 0.5], ["Au", "4i", 0, 0, 0.163], ["Au", "4j", 0.5, 0, 0.3225], ["Sn", "2c", 0.5, 0.5, 0]], "relaxed_in": "r²SCAN", "starting_structure": "a calculated one from the Alexandria database"}, "ground_state": {"method": "r²SCAN", "program": "our DFT code", "energy_above_hull_meV_per_atom": 5, "magnetic_order": "none"}, "run_times": {"this_property": ["Our DFT code, r²SCAN single point with Bader charges (12 atoms, 480 k-points): 23 s on 16 vCPUs (Intel Xeon)."]}}